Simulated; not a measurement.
{"formula": "V3OF7", "space_group": "C222_1", "property": "Bader charges", "method": {"name": "r²SCAN+U (U = 1 eV on V), with Bader's analysis of the density", "program": "our DFT code", "known_error": "In our tests on over 100 crystals, our DFT code's and VASP's mean charges of an element differed by 0.01 e in the median, and by about 0.3 e at most, in perchlorates, where our DFT code's match a calculation with all the electrons."}, "notes": ["Sites are numbered by element in the order of the structure's list, and are given only where an element's atoms differ by 0.05 e or more.", "A Bader charge is not an oxidation state: in a salt it's usually smaller, and in an alloy it also counts how the atoms share the space.", "Our own script averages the atoms' charges, and gives any maximum of the density on a bond between two like atoms of a non-metal or metalloid to those atoms.", "The remaining notes are on the crystal's structure and ground state.", "In our tests on five chlorides and bromides, the gap in r²SCAN with a U was up to 1.5 eV too narrow. We have tested no fluoride, whose gap may be several eV too narrow.", "r²SCAN+U can choose the wrong magnetic order, or give one to a crystal that really has none.", "With a U, an order of the d orbitals can distort a crystal far more than it really does."], "caution": "The crystal's structure or ground state is in some doubt; see the notes after the results.", "values": {"mean_charges_e": {"V": 2.07, "O": -1.0, "F": -0.75}, "charges_of_unlike_sites_e": {"V1": 2.17, "V2": 2.02}, "mean_basin_volumes_Å3": {"V": 8.3, "O": 17.2, "F": 14.2}}, "structure": {"cell": {"a": 3.952, "b": 15.006, "c": 9.809}, "sites": [["V", "4b", 0, 0.0411, 0.25], ["V", "8c", 0.0017, 0.18, 0.9259], ["O", "4b", 0, 0.7923, 0.25], ["F", "4b", 0, 0.5394, 0.25], ["F", "8c", 0.0018, 0.3023, 0.0343], ["F", "8c", 0.0044, 0.1349, 0.1159], ["F", "8c", 0.0074, 0.0526, 0.6146]], "relaxed_in": "r²SCAN+U (U = 1 eV on V)", "starting_structure": "a calculated one from the Alexandria database"}, "ground_state": {"method": "r²SCAN+U", "program": "our DFT code", "energy_above_hull_meV_per_atom": 82, "magnetic_order": "ferromagnetic", "kind_of_order_is_decided_in_this_method": false}, "notes_on_the_results": {"notes": ["The basins leave out 3% of the cell, where the density is under 0.001 electrons per bohr³.", "The remaining notes are on the crystal's structure and ground state.", "The crystal's structure is within 0.1 Å of space group Cmcm.", "The crystal's relaxation began in space group Cmcm with 22 atoms in the primitive cell, and didn't keep that symmetry.", "The magnetic order is undecided, since the lowest states are too close to rank with confidence.", "The gap depends on the order: in r²SCAN+U and on the same k-points, another state, with opposed spins and no net moment, has a gap that is 0.08 eV wider."]}, "run_times": {"this_property": ["Our DFT code, r²SCAN+U single point with Bader charges (22 atoms, 144 k-points, spin-polarised): 86 s on 16 vCPUs (AMD EPYC)."]}}